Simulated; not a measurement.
{"step": "Ru(PhEt)(chd)* → Ru(PhEt)* + chd*", "covered_by": "CO*, 10 in the cell, or 5.9 a nm²", "abbreviations": {"PhEt": "ethylbenzene, C8H10", "chd": "1,3-cyclohexadiene, C6H8"}, "face": "Ru(10-15)", "about": "Part of a network of reactions for the thermal atomic layer deposition of Ru on itself. The slab was cut from the crystal at rev-vdW-DF2's lattice (a = 2.711, c = 4.276 Å), and is 7.2 Å thick, with its lowest 50% of atoms held. It has narrow (0001) terraces, between steps of both close-packed sorts. In rev-vdW-DF2's tests of this slab with Cl, CO and an adatom, a finer k-mesh than the energies' moved an energy of adsorption by up to 0.01 eV (0.6%), a wider cell (where the site was the same) by 0.01 eV (0.6%), and more held layers by 0.13 eV (7.0%), where the percentages are of those energies' mean size.", "method": "Plane-wave PAW DFT in our DFT code. rev-vdW-DF2 made the structures and vibrations, from starts that learned potentials proposed, and r²SCAN+rVV10, optB88-vdW and RPBE are single points on those structures. optB88-vdW is close kin to rev-vdW-DF2, so their agreement shows little. RPBE has no dispersion, so it binds large fragments too weakly, to the slab and to each other. A star marks what is adsorbed. Energies are electronic, with no zero-point energy unless they say so. PET-MAD ran with D3 dispersion. The slab is Ru100, with its lowest 50 atoms held, in a cell of 1.69 nm² by 27.5 Å, with a dipole correction. Its k-mesh is 2×2 shifted for structures and 2×2 shifted for energies, which are extrapolated from a Gaussian smearing of 0.2 eV. Each energy had a search for lower electronic states. rev-vdW-DF2's also tested for a magnet, and the other methods have spin only where it found one. In a bond or a structure the slab's atoms are marked (s) and the layer's (l), and z is from the slab's highest atom under the layer alone. Atoms count as bonded within 1.22 times the sum of their covalent radii plus 0.1 Å, and hollows of different stacking aren't told apart. Wavenumbers are with the slab held still, so by the reduced mass the stretch of a bond to one of its atoms is too low, by up to about half where that atom is much the lighter. The layer is held still too, so the stretch of a heavy atom's bond to one of its light atoms can be several times too low. The layer's copies are spectators, and whatever the equation names is added to them. Every structure has that same count, which stay whole on the slab but are arranged anew, and its energy is taken against the layer alone, as its own search arranged it, which needn't be the lowest way. What is added can squeeze the spectators into the rest of a small cell, which can cost more than on a wide face at this coverage. Only a metal atom that is added, bare or in a complex, may bond to spectators, and not if one of its ligands is their like. Any other bond to one counts as another species, and so as another step. Whether such a layer would form, or last at a process's temperature, isn't tested here. Each reactant and product is at its lowest found, in a cell of its own with the whole layer. But Ru(PhEt)(chd)* was sought by landing the free molecule, so a lower form may lie behind a barrier. A path may pass through such a form, and the values still count from the given one.", "the_layer_alone_in_rev-vdW-DF2": {"copies_by_their_bonds": {"C to 2 Ru": 10}}, "search": "The learned potential PET-MAD began 32 scans, tried tops in 96 further arrangements of the spectators, and refined the lowest. Another search began from a low pose of Ru(PhEt)(chd)* that DFT had relaxed. DFT tried only the lowest few paths, and a lower one may exist. Moves between sites, of the spectators too, are taken to be faster than the step.", "known_errors": ["Against 15 barriers of small molecules on Ru, Rh, Ir and NiAl, derived from measurements (three are those of functionals that match molecular beams, one of them RPBE), the mean absolute error was 0.41 eV (46% of the mean size) in rev-vdW-DF2, 0.50 (55%) in r²SCAN+rVV10, 0.35 (39%) in optB88-vdW and 0.16 (18%) in RPBE. On average rev-vdW-DF2 put the 7 from the gas 0.56 eV (77%) too low, the 5 splittings on the surface 0.29 eV (31%) too low and the 3 recombinations 0.28 eV (22%) too high. In rev-vdW-DF2, 29 differences between them of over 0.2 eV (0.87 on average) were 58% off, and 86% had the right sign. So rev-vdW-DF2 missed our pass mark (0.2 eV and 25%, with differences under 50% off and 85% right in sign). RPBE met it. Trends between faces are barely tested. No measured case had a halogen, a precursor or a large ligand, or was on Mo or a silicide.", "In all 26 whole reactions that were checked against tabulated enthalpies (of metal halides, carbonyls and RuO₄), all four methods put the way from the gaseous precursor to the film too far uphill, by a mean 1.6 to 1.9 eV a molecule (47% to 57% of the mean size). Their spread doesn't show this error, and how it's shared among the steps is unknown.", "That check is of clean faces. Among spectators only two values were checked, water's binding among O on Ru and CO's barrier to burning among O on Rh (with 0.44 of a layer, against the measured 0.5), and the mean absolute error was 0.18 eV (20% of the mean size) in rev-vdW-DF2, 0.33 (37%) in r²SCAN+rVV10, 0.18 (21%) in optB88-vdW and 0.27 (30%) in RPBE. These are too few for a pass.", "A lower arrangement may exist. A fragment that is no step's reactant has seldom had such a start.", "Of 161 random states and tops on covered faces, a search twice as long from another seed found one lower by over 0.1 eV for 29 (18%), by 1.12 eV at most, and only a higher one for 25. It found one for 1 of the 2 that had none.", "In 14 random cases with no spin in the narrower cells, VASP's r²SCAN+rVV10 gave the saddles' heights over their two ends within 0.008 eV of this program's on average (1.0% of their mean size), and 0.04 eV at worst."], "outcome": "On the lowest proposed path DFT found no saddle, and its start relaxed straight to the products. The top is no stationary point: DFT relaxed it with its reacting coordinates held where PET-MAD's path was highest, and with springs on any other bond within the adsorbate that was about to part.", "top_above_the_reactants_eV": {"covered": {"r²SCAN+rVV10": 0.9, "optB88-vdW": 0.57, "RPBE": 0.42}, "clean": {"rev-vdW-DF2": 0.53, "r²SCAN+rVV10": 0.51, "optB88-vdW": 0.54, "RPBE": 0.65}}, "top_above_the_free_molecule_eV": {"covered": {"rev-vdW-DF2": -3.86, "r²SCAN+rVV10": -4.54, "optB88-vdW": -3.69, "RPBE": 0.96, "range": "5.50 eV, 169% of their mean size (0.85 eV without RPBE)", "signs": "differ, but only by RPBE's"}, "clean": {"rev-vdW-DF2": -5.01, "r²SCAN+rVV10": -5.7, "optB88-vdW": -4.84, "RPBE": -1.77}}, "entrance": "PET-MAD pressed the molecule through the layer onto the slab and lifted it off in several ways, and DFT relaxed only the highest point of the lowest one or two, with the height of its centre held and springs that keep its bonds from stretching far, which can raise it. A point whose layer then moved by over 0.8 Å is passed over, so the easiest way in may be lower. It lay 2.0 Å from the slab, and at -0.77 eV against the free molecule in rev-vdW-DF2. So no clear barrier over the gas was seen, but the potential may hide one further in. In rev-vdW-DF2 it takes 1.0 eV/Å to hold it there, so it's on a steep slope, and the top lies elsewhere. The layer moved by up to 0.8 Å in that relaxation, so a point further in may lie higher.", "rates": {"about": "By transition-state theory, at kT/h over the highest in free energy of the top and the two sides, with no tunnelling, diffusion or count of equivalent paths. Where two fragments meet, a constant is per site, and is to be multiplied by both coverages. The adsorbate's atoms vibrate harmonically on a rigid slab, with imaginary modes and those under 50 cm⁻¹ raised to that, which understates the entropy of what is loosely bound. They leave out the layer's own vibrations and the entropy of its arrangements. The products apart have no energy here, so no rise to them is counted.", "°C": [200, 300, 400], "forward": {"rev-vdW-DF2_zero_point_change_to_the_top_eV": -0.06, "rev-vdW-DF2_prefactor_over_the_top_at_300_°C_per_s": "1.5e+13", "log10_rate_constant_per_s": {"rev-vdW-DF2": [6.6, 7.7, 8.6], "r²SCAN+rVV10": [4.1, 5.8, 6.9], "optB88-vdW": [7.7, 8.7, 9.4], "RPBE": [9.3, 10.0, 10.5], "range": [5.2, 4.2, 3.6], "range_without_RPBE": [3.6, 2.9, 2.5]}}, "from_the_gas": {"about": "Of an ideal gas that is trapped at every collision, and then either leaves or takes this step, on 15 sites a nm². It assumes a free way to where the path begins, which may be a ready hole in the layer, so the real chance may be orders of magnitude lower.", "collisions_per_site_and_s_at_10_Pa": [4800.0, 4300.0, 4000.0], "log10_chance_per_collision_if_the_way_in_is_free": {"rev-vdW-DF2": [0.0, 0.0, 0.0], "r²SCAN+rVV10": [0.0, 0.0, 0.0], "optB88-vdW": [0.0, 0.0, 0.0], "RPBE": [-16.0, -14.3, -13.0], "range": [16.0, 14.3, 13.0], "range_without_RPBE": [0.0, 0.0, 0.0]}}}, "in_rev-vdW-DF2": {"apart": {"Ru(PhEt)(chd)*": "Ru to 5 Ru; C to 1 Ru (×8); C to 2 Ru"}, "along_the_path": {"top": {"eV_against_the_top_on_the_structures_mesh": 0.0, "parting_Ru1–C20_Å": 2.91, "bonded": "Ru to 5 Ru; C to 1 Ru (×7); C to 2 Ru; H to 1 Ru"}, "after": {"eV_against_the_top_on_the_structures_mesh": -0.57, "parting_Ru1–C20_Å": 3.6, "bonded": "Ru to 5 Ru; C to 1 Ru (×8); C to 2 Ru; H to 1 Ru"}}, "at_the_top": {"bonds_to_the_slab_Å": {"Ru1–Ru(s)": [2.55, 2.58, 2.64, 2.66, 2.71], "C12–Ru(s)": [2.28], "C14–Ru(s)": [2.29], "C16–Ru(s)": [2.23], "C18–Ru(s)": [2.39], "C20–Ru(s)": [2.22, 2.52], "C22–Ru(s)": [2.15], "C24–Ru(s)": [2.21], "H28–Ru(s)": [1.9], "C32–Ru(s)": [2.2]}, "own_bonds_Å": {"C2–C6": 1.54, "Ru1–C9": 2.17, "C6–C9": 1.51, "Ru1–C10": 2.36, "C9–C10": 1.42, "C10–C12": 1.44, "C12–C14": 1.42, "C14–C16": 1.46, "C9–C18": 1.45, "C16–C18": 1.43, "Ru1–H21": 1.91, "C20–H21": 1.17, "C20–C22": 1.46, "C22–C24": 1.43, "C24–C26": 1.51, "C26–H28": 1.16, "C26–C29": 1.52, "C20–C32": 1.47, "C29–C32": 1.52}, "bader_charge_e": -0.17, "bader_charges_e": {"Ru1": 0.18, "C2": 0.03, "C6": 0.06, "C9": -0.1, "C10": -0.09, "C12": -0.1, "C14": -0.1, "C16": -0.1, "C18": -0.1, "C20": -0.19, "C22": -0.15, "C24": -0.12, "C26": 0.02, "C29": 0.05, "C32": -0.13}, "work_function_eV": {"the_layer_alone": 6.59, "with_it": 4.99}, "wavenumbers_cm-1": "43i 36 62 83 86 93 107 129 129 137 184 211 234 252 269 281 286 320 350 355 403 410 432 483 491 523 529 550 573 659 691 718 757 772 788 791 810 812 836 855 859 870 893 904 921 930 944 952 976 978 981 1028 1032 1060 1064 1067 1105 1108 1126 1155 1177 1201 1229 1229 1285 1290 1298 1315 1338 1342 1358 1362 1379 1380 1421 1427 1443 1446 1451 1461 1477 2122 2335 2862 2876 2931 2943 2948 2986 3002 3022 3026 3060 3067 3071 3073 3091 3094 3152", "to_the_nearest_spectators_Å": ["H30–O(l) 2.11", "H7–O(l) 2.29", "H17–C(l) 2.34"], "structure_Å": "Ru1 0.00 0.00 0.69; C2 -0.72 1.07 4.97; H3 0.07 0.52 5.50; H4 -0.44 2.14 4.95; H5 -1.65 0.97 5.55; C6 -0.92 0.53 3.55; H7 -1.73 1.08 3.06; H8 -1.24 -0.53 3.60; C9 0.35 0.63 2.74; C10 1.22 -0.49 2.65; H11 0.92 -1.42 3.14; C12 2.60 -0.38 2.25; H13 3.29 -1.18 2.53; C14 3.12 0.91 1.94; H15 4.20 1.08 1.98; C16 2.25 2.07 1.99; H17 2.72 3.04 2.18; C18 0.86 1.92 2.32; H19 0.28 2.80 2.58; C20 -0.33 -2.87 1.09; H21 -0.06 -1.77 1.39; C22 -1.59 -3.33 1.67; H23 -2.35 -2.59 1.98; C24 -1.79 -4.72 1.91; H25 -2.75 -5.03 2.31; C26 -0.59 -5.57 2.27; H27 -0.78 -6.06 3.24; H28 -0.43 -6.53 1.64; C29 0.70 -4.77 2.30; H30 1.58 -5.43 2.34; H31 0.70 -4.18 3.24; C32 0.80 -3.79 1.15; H33 1.78 -3.26 1.12; Ru(s) 0.67 0.30 -1.76; Ru(s) -1.91 0.40 -0.99; Ru(s) -0.64 -2.01 -0.93; Ru(s) 1.30 2.19 -0.02; Ru(s) 2.61 -0.18 -0.02; Ru(s) -1.95 -4.25 -0.25; Ru(s) -0.71 -6.65 -0.24; Ru(s) 0.59 -4.35 -0.97; O(l) 2.80 -6.43 0.94; O(l) -2.49 2.97 2.01; C(l) 3.16 4.94 0.89"}}, "notes": ["In RPBE the reactant lies above the free molecule at this structure, so barriers and rates from that state mean little there."], "doubts": ["Some of these results are doubtful; see the notes after them."], "notes_on_the_results": {"doubts": ["Ru(PhEt)(chd)* is 0.14 eV higher in rev-vdW-DF2 in the lowest pose found with no bond past the usual limit.", "Ru(PhEt)(chd)* has a ring that lies on the surface, and holds its Ru by only one carbon, so it's well on the way to splitting.", "Ru(PhEt)(chd)* on the clean face is 0.23 eV higher in rev-vdW-DF2 in the lowest pose found with no bond past the usual limit.", "Ru(PhEt)(chd)* on the clean face has a ring that lies on the slab, and holds its Ru by only one carbon, so it's well on the way to splitting.", "In rev-vdW-DF2 1 of 3 starts of Ru(PhEt)(chd)* on the clean face didn't stay as they were. The lowest of those became Ru(PhEt)* + chd*, 0.43 eV above the given state, which may be short-lived."]}, "run_times": ["a search for a fragment's layers with the learned potential PET-MAD (170 atoms): 7,143 s on 16 vCPUs (AMD EPYC).", "anneals by molecular dynamics, and relaxations with a learned potential, and not DFT (120 atoms): 60 s on one shared H100.", "relaxations with a learned potential, and not DFT (120 atoms): 2 s on one shared H100.", "rev-vdW-DF2 relaxation of a slab in our DFT code, 4 runs (120 atoms): 551 to 918 s each on 16 vCPUs (AMD EPYC, Intel Xeon).", "rev-vdW-DF2 single point on a slab in our DFT code, with a search for lower electronic states, 4 runs (120 to 153 atoms): 62 to 1,564 s each on 16 vCPUs (AMD EPYC, Intel Xeon).", "a search for a fragment's poses with the learned potential PET-MAD (133 atoms): 1,886 s on 16 vCPUs (AMD EPYC).", "a search for a step's saddles with the learned potential PET-MAD, 3 runs (133 to 153 atoms): 2,789 to 9,449 s each on 16 vCPUs (AMD EPYC, Intel Xeon).", "a search for a fragment's poses among spectators with the learned potential PET-MAD (153 atoms): 2,125 s on 16 vCPUs (Intel Xeon).", "rev-vdW-DF2 search for a saddle and its ends in our DFT code, with the learned potential PET-MAD choosing the steps, 2 runs (153 atoms): 6,772 to 15,810 s each on 16 vCPUs (Intel Xeon).", "r²SCAN+rVV10 single point on a slab in our DFT code, with a search for lower electronic states, 2 runs (120 to 153 atoms): 522 to 1,146 s each on 16 vCPUs (Intel Xeon).", "optB88-vdW single point on a slab in our DFT code, with a search for lower electronic states, 2 runs (120 to 153 atoms): 105 to 140 s each on 16 vCPUs (AMD EPYC, Intel Xeon).", "RPBE single point on a slab in our DFT code, with a search for lower electronic states, 2 runs (120 to 153 atoms): 72 to 245 s each on 16 vCPUs (Intel Xeon).", "rev-vdW-DF2 force constants of an adsorbate by finite differences in our DFT code, 6 runs (153 atoms): 1,269 to 4,856 s each on 16 vCPUs (AMD EPYC, Intel Xeon)."]}